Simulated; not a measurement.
{"formula": "Pb2V2O5(SeO3)2", "space_group": "P-1", "property": "relaxed structure and ground state", "method": {"name": "rev-vdW-DF2", "program": "VASP 6.6.1", "in_general": "The crystal is relaxed with density functional theory in VASP, a plane-wave PAW code, using rev-vdW-DF2, a nonlocal van der Waals functional, with spin. DFT starts from a learned potential's guess (PET-MAD or PET-OMat) where that lies near the starting structure, and from the starting structure too where the guess goes far. A few collinear magnetic orders are tried wherever a moment survives, and the relaxation keeps the starting symmetry unless such an order lowers it. All this is at 0 K, for perfectly ordered crystals, without zero-point energy, spin–orbit coupling or a Hubbard U. VASP gives the energies, forces and stresses, and our own optimiser moves the atoms and the cell, with the stress corrected for the finite cutoff.", "caveats": ["Spin–orbit coupling, which is left out, may narrow this gap. In our tests on 186 insulators with lead, pooled over methods from PBE and r²SCAN to hybrids and G₀W₀, it took 0.3 eV off the gap in the median, and up to 1.4."]}, "structure": {"cell": {"a": 6.851, "b": 7.193, "c": 9.867, "alpha": 96.75, "beta": 93.02, "gamma": 95.37}, "sites": [["Pb", "2i", 0.1291, 0.4511, 0.2547], ["Pb", "2i", 0.1746, 0.1426, 0.8979], ["V", "2i", 0.3347, 0.9458, 0.2471], ["V", "2i", 0.3373, 0.8388, 0.5497], ["Se", "2i", 0.3378, 0.661, 0.9495], ["Se", "2i", 0.3395, 0.4005, 0.5978], ["O", "2i", 0.1177, 0.7521, 0.9214], ["O", "2i", 0.1158, 0.7295, 0.5321], ["O", "2i", 0.134, 0.7867, 0.2254], ["O", "2i", 0.2276, 0.3996, 0.748], ["O", "2i", 0.2606, 0.1272, 0.1766], ["O", "2i", 0.2706, 0.4706, 0.0375], ["O", "2i", 0.3314, 0.026, 0.4344], ["O", "2i", 0.3638, 0.9733, 0.7081], ["O", "2i", 0.4444, 0.7032, 0.3685], ["O", "2i", 0.4542, 0.8236, 0.0881], ["O", "2i", 0.4637, 0.631, 0.6227]], "relaxed_in": "rev-vdW-DF2", "starting_structure": "a measured one from the Crystallography Open Database", "before_relaxation": {"space_group": "P-1", "cell": {"a": 6.832, "b": 7.181, "c": 9.857, "alpha": 96.03, "beta": 93.66, "gamma": 95.45}, "sites": [["Pb", "2i", 0.1366, 0.4492, 0.2531], ["Pb", "2i", 0.1778, 0.1435, 0.8967], ["V", "2i", 0.3343, 0.9421, 0.2479], ["V", "2i", 0.3427, 0.8411, 0.5517], ["Se", "2i", 0.3335, 0.6621, 0.953], ["Se", "2i", 0.3416, 0.403, 0.6021], ["O", "2i", 0.1173, 0.7511, 0.9223], ["O", "2i", 0.1202, 0.7345, 0.5298], ["O", "2i", 0.1332, 0.785, 0.2276], ["O", "2i", 0.2287, 0.3922, 0.7468], ["O", "2i", 0.2608, 0.1207, 0.175], ["O", "2i", 0.2685, 0.4733, 0.0389], ["O", "2i", 0.3345, 0.0283, 0.4327], ["O", "2i", 0.3615, 0.972, 0.7088], ["O", "2i", 0.4472, 0.7025, 0.3676], ["O", "2i", 0.451, 0.8193, 0.0872], ["O", "2i", 0.4632, 0.6279, 0.6275]]}}, "values": {"volume_Å3_per_atom": 14.11, "density_g_per_cm3": 5.89, "formation_energy_eV_per_atom": -1.676, "band_gap_eV": 2.37, "least_direct_gap_eV": 2.44, "magnetic_order": "none"}, "measured": ["Measured at an unlisted temperature: a = 6.832 Å, b = 7.181 Å, c = 9.857 Å, α = 96.03°, β = 93.66° and γ = 95.45° (Li et al., Inorganic Chemistry, 2010; COD 4315913). The relaxed volume is 0.5% larger. In the measured cell, the relaxed fractional coordinates put every atom within 0.06 Å of its measured place."], "notes_on_the_results": {"notes": ["Relaxed Pb₂V₂O₅(SeO₃)₂: space group P-1, 34 atoms in the primitive cell, 14.11 Å³ per atom, 5.89 g/cm³", "Neighbours: Pb1 has 6 O at 2.41 to 2.78 Å [2 more O at 3.09 to 3.12 Å]. Pb2 has 8 O at 2.51 to 2.85 Å [1 more O at 3.40 Å]. V1 has 6 O (5 at 1.66 to 2.10 and 1 at 2.38 Å) [VO₆ octahedron, uneven bonds, angles 72 to 103°]. V2 has 6 O at 1.63 to 2.37 Å [VO₆ octahedron, uneven bonds, angles 76 to 108°]. Se1 and Se2 have 3 O at 1.70 to 1.79 Å [SeO₃ trigonal pyramid]. O1 has 1 Se at 1.72 Å and 3 Pb (1 at 2.58, 1 at 2.84 and 1 at 2.85 Å). O2 has 1 V at 1.63 Å. O3 and O5 have 1 V at 1.66 to 1.69 Å and 2 Pb at 2.46 to 2.80 Å. O4 and O6 have 1 Se at 1.70 to 1.74 Å and 2 Pb at 2.41 to 2.76 Å. O7 has 3 V (1 at 1.86, 1 at 1.87 and 1 at 2.37 Å, the nearest two 116° apart). O8 has 2 V at 1.73 and 2.10 Å (108° apart) and 1 Pb at 2.59 Å. O9 has 1 Se at 1.75 Å, 2 V at 2.13 and 2.38 Å and 1 Pb at 2.78 Å. O10 has 1 Se at 1.79 Å, 1 V at 1.96 Å (Se–O–V 128°) and 1 Pb at 2.53 Å. O11 has 1 Se at 1.78 Å and 1 V at 1.98 Å (Se–O–V 119°). The shortest V–V distance is 3.10 Å, Pb–V 3.67 Å and Pb–Pb 3.81 Å.", "Formation energy: −1.676 eV per atom, from fcc Pb (space group Fm-3m), bcc V (space group Im-3m), trigonal Se (space group P3_121) and O₂ molecules.", "Magnetism: no moments survive from a start with parallel spins.", "Band gap (rev-vdW-DF2): 2.37 eV, indirect, from a point near k = (0.25, 0.07, −0.43) to a point near k = (−0.4, 0.4, 0.33). The least direct gap is 2.44 eV, at a point near k = (0.34, 0.11, −0.43). Spin–orbit coupling, which is left out, may narrow this gap. In our tests on 186 insulators with lead, pooled over methods from PBE and r²SCAN to hybrids and G₀W₀, it took 0.3 eV off the gap in the median, and up to 1.4. Here k is in the reciprocal axes of the conventional cell."]}, "run_times": {"this_calculation": ["The learned potential PET-OMat, first guess at the structure, which DFT may not use (34 atoms): 12 s on 4 vCPUs (AMD EPYC).", "VASP, rev-vdW-DF2 single point (34 atoms, 12 k-points, spin-polarised, light settings): 5.7 min on 32 vCPUs (AMD EPYC).", "The learned potential PET-OMat, finite-difference Hessian to precondition DFT's relaxation, 3 runs (34 atoms): 16 to 17 s each on 4 vCPUs (AMD EPYC), summing to 50 s.", "VASP, rev-vdW-DF2 relaxation, 3 runs (34 atoms): from 7.9 min (12 k-points, 3 steps) to 21 min (60 k-points, 3 steps) on 32 vCPUs (AMD EPYC), summing to 39 min.", "VASP, rev-vdW-DF2 single point with band energies (34 atoms, 24 k-points, bands at 211 k-points): 38 min on 32 vCPUs (AMD EPYC).", "Together these used 44 vCPU-hours."]}}